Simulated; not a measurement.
{"formula": "Gd6CrSi2S14", "space_group": "P1", "property": "refractive index and optical absorption", "method": {"name": "r²SCAN by independent particles, moved to HSE06's gap, without excitons, local fields, phonons or spin–orbit coupling", "program": "dft", "known_error": "We have no test on magnets, and in our tests on 54 other crystals with direct gaps over 1.2 eV, it missed the refractive index measured below the gap by 3% on average."}, "notes": ["HSE06 can open a false gap in a magnetic chalcogenide, pnictide or intermetallic compound of V, Cr, Fe, Co or Ni that is really a metal, or make a real gap far too wide: in one of our tests three times the measured one.", "The onsets share the error of HSE06's gap. In our tests on 44 magnetic insulators of 3d metals, HSE06 missed the measured gap, mostly an edge of absorption, by 0.7 eV on average, and was usually too wide.", "The remaining notes are on the crystal's structure and ground state.", "r²SCAN can choose the wrong magnetic order, or give one to a crystal that really has none."], "caution": "Some of these results are doubtful; see the notes after them.", "values": {"refractive_index_at_long_wavelengths": 2.54, "electronic_permittivity": 6.43, "refractive_index_at_589_nm": 2.57, "refractive_index_at_589_nm_by_polarisation": {"at 57° from a": 2.47, "at 45° from b": 2.58, "at 28° from c": 2.66}, "birefringence_at_long_wavelengths": 0.053, "birefringence_at_589_nm": 0.192, "abbe_number": null, "onset_of_direct_absorption_at_1_per_μm_eV": 1.7, "onset_above_band_gap_eV": 0.05, "onset_of_direct_absorption_at_10_per_μm_eV": 3.91, "direct_absorption_at_589_nm_per_μm": 9.0, "efficiency_of_an_ideal_solar_cell_0.5_μm_thick_by_direct_absorption_percent": 23.1}, "structure": {"cell": {"a": 5.679, "b": 9.876, "c": 9.969, "alpha": 119.41, "beta": 90.36, "gamma": 90.02}, "sites": [["Gd", "1a", 0, 0, 0], ["Gd", "1a", 0.0018, 0.5193, 0.1018], ["Gd", "1a", 0.0045, 0.41, 0.5095], ["Gd", "1a", 0.5039, 0.2888, 0.7445], ["Gd", "1a", 0.5055, 0.8745, 0.2325], ["Gd", "1a", 0.5072, 0.7675, 0.6424], ["Cr", "1a", 0.23, 0.6428, 0.8695], ["Si", "1a", 0.0946, 0.9754, 0.5389], ["Si", "1a", 0.5874, 0.3118, 0.2038], ["S", "1a", 0.2189, 0.3091, 0.2021], ["S", "1a", 0.2398, 0.1219, 0.4591], ["S", "1a", 0.2399, 0.7502, 0.3965], ["S", "1a", 0.2409, 0.0559, 0.7627], ["S", "1a", 0.4628, 0.8838, 0.9602], ["S", "1a", 0.4636, 0.5569, 0.0249], ["S", "1a", 0.4798, 0.4786, 0.6141], ["S", "1a", 0.7258, 0.978, 0.5417], ["S", "1a", 0.7321, 0.2314, 0.98], ["S", "1a", 0.7346, 0.1636, 0.2811], ["S", "1a", 0.735, 0.5372, 0.3465], ["S", "1a", 0.98, 0.8091, 0.1286], ["S", "1a", 0.9964, 0.7269, 0.7141], ["S", "1a", 0.9986, 0.4016, 0.786]], "relaxed_in": "r²SCAN", "starting_structure": "a guess, made by putting other elements into another crystal's structure, and relaxing or resizing it with learned potentials"}, "ground_state": {"method": "r²SCAN", "program": "dft", "energy_above_hull_meV_per_atom": 0, "magnetic_order": "antiferromagnetic"}, "notes_on_the_results": {"notes": ["Every transition is moved up by 1.10 eV, which makes the least direct gap 1.69 eV, as in HSE06. The band gap in HSE06 is 1.65 eV, and without phonons nothing is absorbed between the two.", "The transition across r²SCAN's least direct gap is forbidden or nearly so: its Kane energy 2|p|²/m is under 0.01 eV. No transition at that point up to 3.0 eV higher has a mean Kane energy of 1 eV.", "Some polarisation reaches 1 per μm at 1.69 eV, and at 1.95 eV all of them do, a spread of 0.26 eV. The first polarisation lies at 53° from c and the last at 51° from b, 33° apart. In between, the strongest absorption falls back to 1.9 per μm, at 1.93 eV.", "Up to 9 eV, the mean ε₂, smoothed by 0.1 eV, has peaks of 1.5 at 2.1 eV and 10 at 7.1 eV.", "Light of 589 nm lies above the direct gap, so the index there is the real part of a complex one, which we haven't tested and which can change fast with the wavelength. The mean index doesn't rise from 656 nm to 486, where it is 2.72 and 2.64, so it has no Abbe number.", "Sunlight (AM1.5G) offers 24.0 mA/cm² above the band gap of 1.65 eV, of which a film 500 nm thick on a mirror, with no reflection at its front, absorbs 18.7. With only the radiative loss of a perfect absorber with that gap, a film's efficiency would be 23.1%. That is as uncertain as the absorption near the edge.", "The shift exceeds the gap that it corrects, so the strength of the absorption near the edge is uncertain. Where that absorption is strong, the index is uncertain too, even at long wavelengths. In a magnet one shift for all transitions is crude, and those within an ion's own shell, which colour many such crystals, are missing. r²SCAN misplaces the f levels of Gd, so the transitions from or to them are unreliable.", "The remaining notes are on the crystal's structure and ground state.", "The crystal's relaxation began in space group P3 with 23 atoms in the primitive cell, and didn't keep that symmetry.", "Without a U, the gap in r²SCAN of a compound with moments on an open d shell can be several times too narrow."]}, "run_times": {"this_property": ["HSE06 single point with band energies (46 atoms, 8 k-points, bands at 7 k-points, spin-polarised): 8.1 min on 32 vCPUs (Intel Xeon).", "r²SCAN single point with independent-particle optics (46 atoms, 64 k-points, 552 bands, k·p interpolation between the k-points, spin-polarised): 11 min on 32 vCPUs (Intel Xeon).", "r²SCAN single point with independent-particle optics (46 atoms, 64 k-points, 1 k-point for the optics, 219 empty bands, spin-polarised): 28 min on 16 vCPUs (Intel Xeon).", "Together these used 18 vCPU-hours."]}}